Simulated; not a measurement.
{"about": "The threshold displacement energy is the least kinetic energy that one atom of a crystal has to be given for a defect to be left behind. It decides which ions and electrons damage the crystal in plasma etching, ion implantation and electron microscopy, and it depends strongly on the direction of the kick. This record gathers one atom's thresholds in all the directions that were calculated, each of which has a record of its own. Simulators of implantation and radiation damage take the mean over directions. The damage may be among any of the crystal's elements, and not only the struck one.", "case": "As, bonded to 4 Ga, in GaAs (zinc blende structure)", "method": "Born–Oppenheimer molecular dynamics in r²SCAN, in VASP (plane waves to 300 eV, the PAW files Ga, As, one mean-value k-point, no spin, and Gaussian smearing of 0.1 eV), in a cell of 144 atoms at the lattice constants of r²SCAN. One atom of the relaxed crystal is given the kick, and our own velocity Verlet integrator moves the atoms on VASP's forces. Friction on the half of the atoms that lie farthest from the kick stands in for the rest of the crystal. A trajectory ends once every atom is back on a site of its own element, though not necessarily its first one, or once the damage has stopped changing. What is left is then relaxed, and counts as damage if an atom is still out of place and the cell lies over 0.5 eV above the perfect one. The kick is raised in strides of 20%, or more while no atom gets far, and the first stride that leaves damage is halved. Where an atom first went over 1.8 bonds and came back, at under two thirds of the threshold, the kicks 9.5% on either side are tried too.", "limits": "The nuclei are classical and start at rest, with no thermal or zero-point motion, which would blur the threshold. The electrons stay in their lowest state without spin, so excited states and doping play no part. The cell as a whole is neutral, though a vacancy and an interstitial in it can take opposite charges. Damage counts as lasting if it's still there at the end, however small the barrier to its healing, so much of it may not survive at room temperature. A stronger kick doesn't always leave more damage, and a narrow window of damage can be missed between the kicks that were tried, or below them.", "tests_of_the_method": "The cell's size, the friction and the rules for ending a trajectory were tested without DFT, on 180 thresholds in eight classical models of Si, diamond, SiC, GaN, CdTe, quartz and MgO, against longer runs in cells of about 4,000 atoms with no friction, and with the damage relaxed in both. Of the thresholds for any damage, 60% were the same and 86% within 20%, but 8% differed by over a factor of 1.5, and those for a vacancy and an interstitial did about as well. In the same models a search in steps of 9.5% found a lower window of damage in a tenth of the cases, a median 30% lower. The PAW files' errors at short range are from two free atoms' energy in r²SCAN, in VASP at 400 eV, less that with all electrons, in PySCF. Of 24 relaxed vacancy–interstitial pairs that were drawn at random (in Al2O3, AlN, GaAs, Ge, MgO, Si3N4, SiC, SiGe, SiO2), and run for 0.5 ps at about 250 K, 24 lasted. ", "lab_check": "In tetrahedral semiconductors this method passed its check against measurements. It sets r²SCAN's least threshold for a vacancy and an interstitial, over 10 to 16 directions, against one study's least threshold for each atom, as measured by irradiation with electrons: Si in Si, 10.4 against 12.9 eV (−19%, Loferski and Rappaport, Phys. Rev. 111, 432 (1958)); Ge in Ge, 9.52 against 14.5 eV (−34%, Loferski and Rappaport, Phys. Rev. 111, 432 (1958)); C in diamond, 31.1 against 35 eV (−11%, Phys. Rev. B 14, 3690 (1976)); C in SiC (3C), 18 against 21 eV (−14%, Limoge, C. R. Physique 9, 370 (2008)); As in GaAs, 10.4 against 10 eV (+4%, Barry et al., IEEE Trans. Nucl. Sci. 37, 1726 (1990)); P in InP, 10.4 against 8 eV (+30%, Massarani and Bourgoin, Phys. Rev. B 34, 2470 (1986)); Ga in GaN, 23.7 against 19 eV (+25%, IEEE Trans. Nucl. Sci. (2002)). The median error is 19%, against a pass mark of 25%. Of the 13 pairs whose measured values differ by a factor of 1.5 or more, 11 are in the right order, against a mark of 80%, and the error in their log ratios is 32% of those ratios' size, against a mark of 50%. Our rule for an empty site was changed after InP's first results had been seen. That is 7 of the 14 atoms that were planned, and the rest were left out for their cost and their little use in chips. Indium in InP wasn't among them, as its two measurements disagree (3 to 4 eV, and 6.7), but our 10.4 eV is at least 55% over both, and with 6.7 the pairs' order would just miss its mark. Our damage may be among any element and has to last only a picosecond or less, whereas a measurement is put down to one element, and sees only defects that last far longer.", "crystal_in_r²SCAN": {"name": "GaAs (zinc blende structure)", "axes_in_which_directions_are_indexed_Å": {"a": [5.67, 0.0, 0.0], "b": [0.0, 5.67, 0.0], "c": [0.0, 0.0, 5.67]}, "volume_per_atom_Å³": 22.78, "masses_Da": {"Ga": 69.72, "As": 74.92}, "shortest_distance_between_the_supercell's_images_Å": 16.5, "the_struck_atom's_bonds_Å": {"Ga": [2.46, 2.46, 2.46, 2.46]}, "the_struck_atom's_Bader_charge": -0.66, "mean_Bader_charges": {"Ga": 0.66, "As": -0.66}}, "threshold_in_r²SCAN_for_any_lasting_damage": {"least_found": {"eV": 10.4, "direction": "about 3° off [−1 −1 −1], 3° from pointing at a bonded neighbour", "note": "The site that is emptied is one of Ga."}, "mean_over_random_directions": {"eV": 17.7, "standard_error_eV": 2.0, "standard_error_as_percent": 12, "directions": 6, "note": "In 1 of its 6 directions, the kick empties a site of another element, and none of As."}}, "threshold_in_r²SCAN_for_a_vacancy_and_an_interstitial": {"least_found": {"eV": 10.4, "direction": "about 3° off [−1 −1 −1], 3° from pointing at a bonded neighbour", "note": "The site that is emptied is one of Ga."}, "mean_over_random_directions": {"eV": 18.3, "standard_error_eV": 2.1, "standard_error_as_percent": 12, "directions": 6, "note": "In 2 of its 6 directions, the kick empties a site of another element, and none of As."}}, "by_direction_in_r²SCAN": [{"direction": "about 3° off [1 0 0], 52° from pointing at a bonded neighbour", "unit_vector": [0.999, 0.005, -0.052], "for_any_lasting_damage_eV": 12.5, "for_a_vacancy_and_an_interstitial_eV": 12.5}, {"direction": "about 3° off [1 1 1], 68° from pointing at a bonded neighbour", "unit_vector": [0.613, 0.577, 0.539], "for_any_lasting_damage_eV": 11.4, "for_a_vacancy_and_an_interstitial_eV": 11.4}, {"direction": "about 3° off [−1 −1 −1], 3° from pointing at a bonded neighbour", "unit_vector": [-0.535, -0.607, -0.587], "for_any_lasting_damage_eV": 10.4, "for_a_vacancy_and_an_interstitial_eV": 10.4, "note": "The site that is emptied is one of Ga."}, {"direction": "about 3° off [1 1 0], 33° from pointing at a bonded neighbour", "unit_vector": [0.73, 0.683, -0.04], "for_any_lasting_damage_eV": 26.0, "for_a_vacancy_and_an_interstitial_eV": 26.0}, {"direction": "random direction 1, along [−0.2 −1 −0.57], 29° from pointing at a bonded neighbour", "unit_vector": [-0.171, -0.856, -0.489], "for_any_lasting_damage_eV": 21.6, "for_a_vacancy_and_an_interstitial_eV": 23.7, "note": "The site that is emptied is one of Ga."}, {"direction": "random direction 2, along [−0.08 −1 −0.75], 33° from pointing at a bonded neighbour", "unit_vector": [-0.061, -0.8, -0.597], "for_any_lasting_damage_eV": 26.0, "for_a_vacancy_and_an_interstitial_eV": 26.0, "note": "In this direction the damage was watched three times as long as in others, since that of one kick had healed, or seemed to change, after the usual time."}, {"direction": "random direction 3, along [0.32 −0.48 1], 26° from pointing at a bonded neighbour", "unit_vector": [0.275, -0.418, 0.866], "for_any_lasting_damage_eV": 16.4, "for_a_vacancy_and_an_interstitial_eV": 16.4, "note": "The site that is emptied is one of Ga."}, {"direction": "random direction 4, along [1 0.08 0.09], 55° from pointing at a bonded neighbour", "unit_vector": [0.992, 0.084, 0.091], "for_any_lasting_damage_eV": 13.7, "for_a_vacancy_and_an_interstitial_eV": 13.7}, {"direction": "random direction 5, along [0.75 0.4 1], 54° from pointing at a bonded neighbour", "unit_vector": [0.57, 0.306, 0.762], "for_any_lasting_damage_eV": 13.7, "for_a_vacancy_and_an_interstitial_eV": 15.0}, {"direction": "random direction 6, along [0.17 −1 0.01], 48° from pointing at a bonded neighbour", "unit_vector": [0.166, -0.986, 0.014], "for_any_lasting_damage_eV": 15.0, "for_a_vacancy_and_an_interstitial_eV": 15.0}], "structures": {"about": "Lengths are in Å, positions are Cartesian, and atoms are counted from 0.", "primitive_cell": {"symbols": ["Ga", "As"], "cell": [[0.0, 2.8349, 2.8349], [2.8349, 0.0, 2.8349], [2.8349, 2.8349, 0.0]], "positions": [[0.0, 0.0, 0.0], [1.4174, 1.4174, 1.4174]]}, "struck_atom_of_the_primitive_cell": 1, "supercell_in_primitive_vectors": [[-5, 2, 2], [-2, 5, -1], [2, 1, -5]], "struck_atom_of_the_supercell": {"number": 1, "starts_at": [15.592, -9.922, -1.417]}}, "run_times": ["a leg of a r²SCAN trajectory in VASP, 118 runs (144 atoms): 261 to 3,745 s each on 32 vCPUs (AMD EPYC, Intel Xeon).", "r²SCAN relaxation after a trajectory, in VASP, 18 runs (144 atoms): 292 to 2,322 s each on 32 vCPUs (AMD EPYC, Intel Xeon)."]}